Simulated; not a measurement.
{"formula": "BaZnB2O5", "space_group": "C2", "property": "Bader charges", "method": {"name": "r²SCAN, with Bader's analysis of the density", "program": "our DFT code", "known_error": "In our tests on over 100 crystals, our DFT code's and VASP's mean charges of an element differed by 0.01 e in the median, and by about 0.3 e at most, in perchlorates, where our DFT code's match a calculation with all the electrons."}, "notes": ["Sites are numbered by element in the order of the structure's list, and are given only where an element's atoms differ by 0.05 e or more.", "A Bader charge is not an oxidation state: in a salt it's usually smaller, and in an alloy it also counts how the atoms share the space.", "Our own script averages the atoms' charges, and gives any maximum of the density on a bond between two like atoms of a non-metal or metalloid to those atoms.", "The remaining notes are on the crystal's structure and ground state.", "The gap in r²SCAN is typically 20 to 30% too narrow, by our tests."], "values": {"mean_charges_e": {"Ba": 1.67, "Zn": 1.35, "B": 2.41, "O": -1.57}, "charges_of_unlike_sites_e": {"O1": -1.65, "O2": -1.54, "O3": -1.55}, "mean_basin_volumes_Å3": {"Ba": 23.8, "Zn": 11.6, "B": 1.7, "O": 15.9}}, "structure": {"cell": {"a": 6.281, "b": 9.171, "c": 4.164, "beta": 99}, "sites": [["Ba", "2a", 0, 0, 0], ["Zn", "2b", 0, 0.4027, 0.5], ["B", "4c", 0.1725, 0.6915, 0.3748], ["O", "2b", 0, 0.7593, 0.5], ["O", "4c", 0.1999, 0.2776, 0.7821], ["O", "4c", 0.2122, 0.5465, 0.4103]], "relaxed_in": "r²SCAN", "starting_structure": "a calculated one, made by putting other elements into a structure from the Materials Project or the Crystallography Open Database and relaxing it with the learned potential PET-OMat"}, "ground_state": {"method": "r²SCAN", "program": "our DFT code", "energy_above_hull_meV_per_atom": 9, "magnetic_order": "none"}, "run_times": {"this_property": ["Our DFT code, r²SCAN single point with Bader charges (9 atoms, 324 k-points): 22 s on 4 vCPUs (AMD EPYC)."]}}